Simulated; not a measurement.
{"reaction": "[Pd(H₂O)₄]²⁺ + C₂H₃O₂⁻ ⇌ [Pd(C₂H₃O₂)(H₂O)₃]⁺ + H₂O", "what": "Binding of C₂H₃O₂⁻, to give Pd(II) with 1 × acetate, at a net charge of +1", "ligand": {"name": "acetate", "as_a_neutral_molecule": "C₂H₄O₂", "SMILES_without_its_movable_protons,_and_with_its_donors_numbered": "[O-:1]C(C)=[O:2]"}, "about": "An equilibrium in water at 25 °C and infinite dilution, of the sort that decides what wet etches, cleans and polishes dissolve and keep in solution. A complex here has one central atom, and is given in its lowest form found, with whatever number of bound waters that has. Ions and ligands are crossed to fill series, so many of these species would really precipitate, polymerise or react further, or form too slowly to be seen, and none of that is considered.", "series": ["Binding of C₂H₃O₂⁻, to give M(II) with 1 × acetate, at a net charge of +1", "Binding of L, with a charge of −1, to give Pd(II) with 1 × L, at a net charge of +1", "Binding of C₂H₃O₂⁻, to give Pd(II) with n × acetate, at a net charge of +2 − n"], "method": {"solvent": "There are two models of the water, both inside a continuum. The fuller one gives each solute 12 explicit outer waters, beyond any that are bound to its centre. The other has no outer waters. The continuum has no hydrogen bonds, and hydrates small or highly charged ions too weakly, so without outer waters a reaction that neutralises charge is often too favourable by many powers of ten.", "structures": "The learned potential OrbMol-v2, with a cheap continuum and corrections from DFT, searched the number of bound waters, the donors, the protons' places, the shape and the conformation. The lowest forms were then relaxed in B3LYP-D4 by PySCF, in C-PCM water with SMD's radii, with def2-SVP on H to F, def2-TZVP on heavier atoms (less the main groups' f functions), and diffuse functions on N, chalcogens and halogens. They were ranked by their free energy in ωB97M-V, the main method, less 8 kJ/mol for each bound water, which is our estimate of its gain from outer waters. The lowest was given outer waters, as were any close second and any likely form with one or two more bound waters, which may last only among outer ones. The lowest of those was then taken, by that method and the potential's vibrations, or by DFT's own where those were in doubt. It's used in every method. The model with no outer waters uses the form from which that cluster was begun, which needn't be its own lowest. Except under its clusters, a species is described below as it is with no outer waters.", "outer_waters": "The learned potential searched about 250 arrangements of the outer waters on that form, and B3LYP-D4 relaxed the whole of the likeliest cluster in which the solute keeps its protons and ligands. Its vibrations are from one-sided differences of DFT's forces, less the potential's estimate of their anharmonic error. A solute X has the chemical potential of X(H₂O)₁₂, less that of (H₂O)₁₂ at a twelfth of the liquid's concentration. One minimum so stands for the liquid's many arrangements. Bound waters may come off as it relaxes, which leaves more than 12 outer ones, and those further ones are subtracted at water's own chemical potential. The solute's conformation isn't searched again among the waters, so it may keep an inner hydrogen bond that they would really open. A free ligand, or an ion with only water's ligands, usually has the mean of two or three independent searches. Any CCSD(T) value with outer waters is ωB97M-V's, plus what CCSD(T) changes in the reaction without them, in which each proton is for this counted as H₃O⁺ less H₂O. There is none if a species has another form among the waters.", "free_energies": "All methods share the terms for nuclear motion: a rigid rotor with B3LYP-D4's unscaled harmonic vibrations, from differences of its forces, with Grimme's free-rotor entropy for modes under about 100 cm⁻¹. Small imaginary wavenumbers, which waters' nearly free turns often give, count as real. The terms include the spin's multiplicity and the symmetry number, which for a complex and its clusters is that of its donors on the nearest ideal polyhedron, halved if it's chiral and its ligand isn't. A linear complex has the whole molecule's, if that is larger. Other forms, conformers and orbital degeneracy aren't counted. Solutes are at 1 mol/L, and water is the pure liquid.", "energies": "Final energies are single points by PySCF, in the def2-TZVPD basis with density fitting, in SMD's continuum of water at 25 °C, with SMD18's radii for Br and I and at least 2 Å for each metal. Elements past Kr have def2's scalar-relativistic core potentials, and there is no other relativity, no spin–orbit coupling and no counterpoise correction. The second continuum is C-PCM, with 1.2 times the van der Waals radii (1.32 Å for H, and at least 2.4 Å for metals) and no surface tensions. The values in a vacuum are on the same structures. There most ions with two or more negative charges don't bind their last electrons, which only the basis holds in. CCSD(T) is a composite estimate of its basis limit in a vacuum, with ωB97M-V's solvation energy added: Hartree–Fock in quadruple zeta, MP2's correlation extrapolated from triple and quadruple zeta (both by PySCF), and Psi4's DLPNO-CCSD(T) less its local MP2 in triple zeta, with its normal cut-offs, but for a tight one on pairs and looser ones on triples. The bases are jun-cc-pV(n+d)Z for H, B to F and Al to Cl, cc-pwCVnZ for the d block, and aug-cc-pwCVnZ less its highest diffuse shell for the heavier p block, with core potentials from Cu on. The d block's outer cores and the heavier p block's d shells are correlated, and other cores are frozen. On 14 small reactions of ours, the local approximation was 0.014 eV (0.6% of their mean size) from canonical CCSD(T) on average, and at most 0.04 eV (3%), and bound every complex a little too weakly.", "water": "With outer waters, a water molecule's chemical potential is the step from (H₂O)₁₂ to (H₂O)₁₃, by the means of about 16 searches of each. Without them, it's that of one molecule in the continuum, at 55.34 mol/L.", "properties": "Charges, spins and Wiberg's bond orders are of ωB97M-V's orbitals in SMD, in intrinsic atomic orbitals that are built on the free atoms' Hartree–Fock orbitals. The frontier levels are that calculation's too, where the lowest empty one is often a diffuse state, and the dipole is about the centre of mass.", "tests": "Of 464 species that were searched again with twice the starts, 13 came out over 14 kJ/mol lower with outer waters, which is 2.5 powers of ten in a constant, and 13 as much higher. The largest fall was 25 kJ/mol. Of 925 searches of outer waters on ions that had several, 1 ended over 25 kJ/mol above their middle one, or the lower of two. Such a stray is left out, but wouldn't be noticed in a complex with a ligand, which nearly always has only one. In 189 reactions with no outer waters, ωB97M-V/def2-QZVPPD was 2.9 kJ/mol from the main method on average (4.2% of their free energies' mean size). In 189 reactions with no outer waters, ωB97M-V by Psi4 was 0.9 kJ/mol from the main method on average (1.3% of their free energies' mean size).", "runs": "The runs below include those on rival forms, whose warnings needn't apply to the forms that are used."}, "doubts": ["Some of these results are doubtful; see the notes after them."], "results": [{"model": "with 12 outer waters", "equation": "[Pd(H₂O)₄]²⁺ + C₂H₃O₂⁻ ⇌ [Pd(C₂H₃O₂)(H₂O)₃]⁺ + H₂O", "known_error": "Against 553 binding constants that were measured, or follow from measured constants, ωB97M-V's values with 12 outer waters were 2.5 powers of ten off on average (50% of their mean size), with a mean error of +1.8. The other methods' average misses were: PBE0-D3(BJ) 3.3, r²SCAN-D4 2.9, CCSD(T) 2.5 (on 131). Between like-charged cases that differ only in the ion or the ligand, the 2741 changes were off by 67% of their measured mean size, and 92% of the 1754 of a power of ten or more had the right sign. Within one oxidation state, the 2708 changes were off by 67% of their measured mean size, and 92% of the 1736 of a power of ten or more had the right sign. The check of ωB97M-V, whose marks were 2 powers of ten, 50% and 85%, was missed. For the 270 with a ligand that we class, like this one, as binding by one donor, the mean error was +0.3, with a standard deviation of 1.9. For the 137 with this case's charges, the mean error was +1.3, with a standard deviation of 2.0. For the 11 with this ion, the mean error was +0.3, with a standard deviation of 1.9. For the 17 with this ligand, the mean error was +0.6, with a standard deviation of 1.3.", "scatter": "Independent searches of one solute's outer waters scatter by about 6 kJ/mol, which here is a standard deviation of about 1.3 in the value.", "log₁₀ K of binding": {"ωB97M-V": 5.8, "PBE0-D3(BJ)": 7.1, "r²SCAN-D4": 7.0, "CCSD(T)": 7.2}, "agreement": "The 4 methods agree in sign, and span 1.4, or 24% of ωB97M-V's value. They share the structures and the model of the water, whose errors aren't in that spread."}, {"model": "with no outer waters", "equation": "[Pd(H₂O)₄]²⁺ + C₂H₃O₂⁻ ⇌ [Pd(C₂H₃O₂)(H₂O)₃]⁺ + H₂O", "known_error": "Against 553 binding constants that were measured, or follow from measured constants, ωB97M-V's values with no outer waters were 9.3 powers of ten off on average (185% of their mean size), with a mean error of +9.3. The other methods' average misses were: PBE0-D3(BJ) 10.0, r²SCAN-D4 10.1, LC-ωPBE-D3(BJ) 10.4, CCSD(T) 9.1 (on 188). Between like-charged cases that differ only in the ion or the ligand, the 2741 changes were off by 121% of their measured mean size, and 93% of the 1754 of a power of ten or more had the right sign. Within one oxidation state, the 2708 changes were off by 120% of their measured mean size, and 93% of the 1736 of a power of ten or more had the right sign. The check of ωB97M-V, whose marks were 2 powers of ten, 50% and 85%, was missed. For the 270 with a ligand that we class, like this one, as binding by one donor, the mean error was +6.9, with a standard deviation of 5.1. For the 137 with this case's charges, the mean error was +7.7, with a standard deviation of 4.2. For the 11 with this ion, the mean error was +6.0, with a standard deviation of 3.2. For the 17 with this ligand, the mean error was +5.8, with a standard deviation of 2.4.", "log₁₀ K of binding": {"ωB97M-V": 14.7, "PBE0-D3(BJ)": 16.1, "r²SCAN-D4": 17.5, "LC-ωPBE-D3(BJ)": 14.8, "CCSD(T)": 16.0}, "agreement": "The 5 methods agree in sign, and span 2.8, or 19% of ωB97M-V's value. They share the structures and the model of the water, whose errors aren't in that spread.", "in_another_continuum": {"ωB97M-V in C-PCM": 22.9}}], "free_energy's_parts_kJ_per_mol": {"ωB97M-V energy in a vacuum": -1027.5, "ωB97M-V SMD solvation": 930.2, "B3LYP-D4 nuclear motion, with spin and symmetry": 13.5, "total with no outer waters": -83.8, "ωB97M-V change to the model with outer waters": 50.6, "total with 12 outer waters": -33.2}, "species": [{"species": "[Pd(H₂O)₄]²⁺", "spin": "singlet", "spins_tried": ["singlet"], "coordination_number": 4, "shape": "square planar", "bonds_to_the_centre": [{"donor": "H₂O", "B3LYP-D4_lengths_Å": [2.037, 2.037, 2.039, 2.039], "ωB97M-V_bond_orders": [0.34, 0.34, 0.33, 0.33]}], "ωB97M-V_charges_e": {"Pd": 1.11, "H₂O, on average": 0.22}, "most_positive_proton": {"on": "O", "ωB97M-V_charge_e": 0.457, "B3LYP-D4_bond_length_Å": 0.976}, "ωB97M-V_levels_eV": {"highest filled": -11.048, "lowest empty": -1.159}, "ωB97M-V_dipole_D": 3.67, "ωB97M-V_SMD_solvation_energy_kJ_per_mol": -980.7, "CCSD_T1_diagnostic": 0.0158, "B3LYP-D4_zero_point_energy_kJ_per_mol": 270.7, "B3LYP-D4_symmetric_stretch_of_the_bonds_to_the_centre_cm⁻¹": 446, "symmetry_number": 8, "searched": {"relaxations by the learned potential": 264, "constitutions ranked by DFT": 4, "forms that DFT began to relax": 5}, "its_clusters_with_outer_waters": [{"hydrogen_bonds_given_to_the_outer_waters": 8, "hydrogen_bonds_taken_from_them": 2, "ωB97M-V_charge_on_them_e": 0.71, "B3LYP-D4_bonds_to_the_centre_Å": {"H₂O": [2.032, 2.036, 2.036, 2.044]}, "ωB97M-V_chemical_potential_less_that_with_no_outer_waters_kJ_per_mol": -66.3}, {"hydrogen_bonds_given_to_the_outer_waters": 8, "hydrogen_bonds_taken_from_them": 2, "ωB97M-V_charge_on_them_e": 0.65, "B3LYP-D4_bonds_to_the_centre_Å": {"H₂O": [2.03, 2.038, 2.04, 2.048]}, "ωB97M-V_chemical_potential_less_that_with_no_outer_waters_kJ_per_mol": -47.0}, {"hydrogen_bonds_given_to_the_outer_waters": 8, "hydrogen_bonds_taken_from_them": 2, "ωB97M-V_charge_on_them_e": 0.74, "B3LYP-D4_bonds_to_the_centre_Å": {"H₂O": [2.034, 2.034, 2.035, 2.043]}, "ωB97M-V_chemical_potential_less_that_with_no_outer_waters_kJ_per_mol": -60.4}]}, {"species": "C₂H₃O₂⁻", "spin": "singlet", "ωB97M-V_most_negative_donor's_charge_e": -0.8, "ωB97M-V_levels_eV": {"highest filled": -9.431, "lowest empty": 1.207}, "ωB97M-V_dipole_D": 5.56, "ωB97M-V_SMD_solvation_energy_kJ_per_mol": -301.2, "CCSD_T1_diagnostic": 0.0168, "B3LYP-D4_zero_point_energy_kJ_per_mol": 126.5, "symmetry_number": 1, "searched": {"relaxations by the learned potential": 132, "constitutions ranked by DFT": 1, "forms that DFT began to relax": 1}, "its_clusters_with_outer_waters": [{"hydrogen_bonds_given_to_the_outer_waters": 0, "hydrogen_bonds_taken_from_them": 5, "ωB97M-V_charge_on_them_e": -0.38, "ωB97M-V_chemical_potential_less_that_with_no_outer_waters_kJ_per_mol": -10.3}, {"hydrogen_bonds_given_to_the_outer_waters": 0, "hydrogen_bonds_taken_from_them": 6, "ωB97M-V_charge_on_them_e": -0.39, "ωB97M-V_chemical_potential_less_that_with_no_outer_waters_kJ_per_mol": -15.6}, {"hydrogen_bonds_given_to_the_outer_waters": 0, "hydrogen_bonds_taken_from_them": 5, "ωB97M-V_charge_on_them_e": -0.39, "ωB97M-V_chemical_potential_less_that_with_no_outer_waters_kJ_per_mol": -14.6}]}, {"species": "[Pd(C₂H₃O₂)(H₂O)₃]⁺", "spin": "singlet", "spins_tried": ["singlet"], "coordination_number": 4, "shape": "square planar", "opposite_each_other": ["H₂O and H₂O", "H₂O and carboxyl O of C₂H₃O₂"], "bonds_to_the_centre": [{"donor": "carboxyl O of C₂H₃O₂", "B3LYP-D4_lengths_Å": [1.993], "ωB97M-V_bond_orders": [0.43]}, {"donor": "H₂O", "B3LYP-D4_lengths_Å": [2.03, 2.063, 2.073], "ωB97M-V_bond_orders": [0.36, 0.29, 0.28]}], "ωB97M-V_charges_e": {"Pd": 1.04, "C₂H₃O₂": -0.54, "H₂O, on average": 0.17}, "most_positive_proton": {"on": "O", "ωB97M-V_charge_e": 0.451, "B3LYP-D4_bond_length_Å": 0.975}, "ωB97M-V_levels_eV": {"highest filled": -10.527, "lowest empty": -0.649}, "ωB97M-V_dipole_D": 10.54, "ωB97M-V_SMD_solvation_energy_kJ_per_mol": -320.9, "CCSD_T1_diagnostic": 0.0188, "B3LYP-D4_zero_point_energy_kJ_per_mol": 334.4, "symmetry_number": 2, "searched": {"relaxations by the learned potential": 528, "constitutions ranked by DFT": 28, "forms that DFT began to relax": 9}, "B3LYP-D4_harmonic_wavenumbers_cm⁻¹": "49 55 63 74 89 144 158 176 205 226 279 321 403 420 465 498 561 611 615 636 704 763 773 816 951 1025 1043 1127 1342 1379 1412 1438 1540 1581 1589 1614 2712 3047 3135 3173 3703 3706 3739 3772 3779", "B3LYP-D4_atoms_Å": "Pd 0.000 0.000 0.000; O 0.455 -0.188 -1.931; C -0.324 -0.628 -2.866; C 0.306 -0.708 -4.232; O -1.503 -0.996 -2.681; H -0.460 -0.585 -5.009; H 1.103 0.038 -4.349; H 0.751 -1.711 -4.339; O -1.882 -0.736 -0.197; O -0.290 0.250 2.037; O 1.947 0.642 0.232; H -1.932 -0.886 -1.210; H -2.547 -0.062 0.029; H -0.589 1.152 2.255; H -0.978 -0.344 2.389; H 2.056 1.308 0.935; H 2.302 1.047 -0.581", "its_clusters_with_outer_waters": [{"hydrogen_bonds_given_to_the_outer_waters": 5, "hydrogen_bonds_taken_from_them": 3, "ωB97M-V_charge_on_them_e": 0.37, "B3LYP-D4_bonds_to_the_centre_Å": {"carboxyl O of C₂H₃O₂": [2.03], "H₂O": [2.031, 2.04, 2.049]}, "ωB97M-V_chemical_potential_less_that_with_no_outer_waters_kJ_per_mol": -29.9}], "the_first_cluster's_B3LYP-D4_atoms_Å": "Pd 0.000 0.000 0.000; O -0.088 -0.022 -2.028; C -1.143 -0.140 -2.762; C -0.914 0.028 -4.241; O -2.283 -0.373 -2.305; H -1.837 -0.164 -4.802; H -0.568 1.056 -4.435; H -0.119 -0.655 -4.574; O -1.953 -0.498 0.253; O 0.201 0.107 2.028; O 1.973 0.546 -0.094; H -2.294 -0.500 -0.690; H -2.390 0.287 0.723; H -0.045 1.060 2.271; H -0.449 -0.476 2.523; H 2.051 1.434 0.390; H 2.283 0.687 -1.030; O -4.434 1.375 -2.590; H -3.698 0.725 -2.562; H -5.184 0.889 -2.965; O -0.544 2.570 2.445; H -0.759 2.616 3.411; H -1.414 2.434 2.004; O -1.369 2.408 5.056; H -2.088 1.775 4.819; H -0.748 1.890 5.591; O 2.035 2.804 1.242; H 2.632 2.633 2.012; H 1.137 2.849 1.631; O 3.669 2.120 3.342; H 3.265 1.242 3.540; H 3.540 2.646 4.146; O -2.950 1.587 1.473; H -3.273 1.301 2.358; H -3.722 1.937 0.959; O -1.382 -1.299 3.609; H -1.602 -2.214 3.380; H -0.751 -1.340 4.378; O 2.404 -0.323 3.646; H 2.965 -1.052 3.339; H 1.712 -0.214 2.952; O -4.980 2.433 -0.112; H -4.795 2.066 -1.013; H -5.016 3.394 -0.233; O -3.249 0.643 4.042; H -2.681 -0.159 3.931; H -4.044 0.351 4.512; O 0.487 -1.065 5.532; H 0.756 -1.842 6.045; H 1.260 -0.851 4.958; O 2.467 0.681 -2.724; H 1.513 0.447 -2.767; H 2.529 1.571 -3.103"}], "notes_on_the_results": {"doubts": ["[Pd(H₂O)₄]²⁺: In a cluster with outer waters: It has an imaginary wavenumber of 133i cm⁻¹, which was counted as real, so it may not be a minimum."]}, "run_times": ["a search by a learned potential (OrbMol-v2, with a cheap continuum), with single points by B3LYP-D4 in C-PCM water in PySCF, 4 runs (3 to 17 atoms): 18 to 212 s each on 8 vCPUs (AMD EPYC, Intel Xeon).", "relaxation of the likeliest forms by B3LYP-D4 in C-PCM water, in PySCF, 3 runs (3 to 13 atoms): 17 to 424 s each on 4 vCPUs (AMD EPYC).", "a search by a learned potential (OrbMol-v2, with a cheap continuum), with single points and forces by B3LYP-D4 in C-PCM water in PySCF, 3 runs (13 to 20 atoms): 104 to 350 s each on 8 vCPUs (AMD EPYC).", "vibrations by B3LYP-D4 in C-PCM water, in PySCF, 3 runs (3 to 13 atoms): 5 to 297 s each on 4 vCPUs (AMD EPYC).", "def2-TZVPD single points in PySCF, in four functionals in SMD water, and in ωB97M-V also in C-PCM and a vacuum, 9 runs (3 to 17 atoms): 11 to 479 s each on 4 vCPUs (AMD EPYC).", "a search of outer waters by a learned potential (OrbMol-v2, with a cheap continuum), 7 runs (43 to 53 atoms): 503 to 858 s each on 32 vCPUs (AMD EPYC, Intel Xeon).", "relaxation with outer waters by B3LYP-D4 in C-PCM water, in PySCF, 7 runs (43 to 53 atoms): 378 to 1,097 s each on 16 vCPUs (AMD EPYC, Intel Xeon).", "vibrations with outer waters by B3LYP-D4 in C-PCM water, in PySCF, 11 runs (43 to 53 atoms): 1,059 to 1,888 s each on 32 vCPUs (AMD EPYC, Intel Xeon).", "def2-TZVPD single points in PySCF, in three functionals in SMD water, 4 runs (49 to 53 atoms): 894 to 1,736 s each on 16 vCPUs (AMD EPYC, Intel Xeon).", "def2-TZVPD single points in PySCF, in three functionals in SMD water, 3 runs (43 atoms): 897 to 1,159 s each on 8 vCPUs (AMD EPYC).", "relaxation of the likeliest forms by B3LYP-D4 in C-PCM water, in PySCF (17 atoms): 553 s on 8 vCPUs (AMD EPYC).", "vibrations by B3LYP-D4 in C-PCM water, in PySCF (17 atoms): 220 s on 16 vCPUs (Intel Xeon)."]}